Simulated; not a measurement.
{"guest": "Hf", "face": "TiN(100)", "about": "Hf in place of N, from the face inwards. That bears on whether it gathers at the face of a growing film of TiN, or is buried in it.", "method": "Plane-wave PAW DFT in VASP 6.6.1, with its usual datasets at 450 eV. rev-vdW-DF2 made the structures, from the proposals of the learned potential PET-MAD. RPBE, BEEF-vdW and r²SCAN+rVV10 are single points on those, with all lengths scaled to each one's own lattice. The face is an ideal one, in a small cell with no other defect, and energies are electronic unless they say otherwise. The slab is Ti48N48, 10.6 Å thick with its lowest 32 atoms held, in a cell of 0.72 nm² by 24.1 Å. Its k-mesh is 3×3 for structures and 4×4 shifted for energies, which are extrapolated from a Gaussian smearing of 0.2 eV, and have a dipole correction. The slab's runs have no spin, and each state was tested for a magnet from one start in rev-vdW-DF2. Against rev-vdW-DF2's, lengths are +1.1% in RPBE, +0.6% in BEEF-vdW, +0.0% in r²SCAN+rVV10. The guest is counted from solid Hf, and the atom that it replaces from NH3 less 3/2 H2, in the gas, which needn't be in equilibrium with this compound.", "search": "One N atom was replaced in each of 3 of its planes. At each site, PET-MAD relaxed 32 starts up to 1.5 Å off the site, and DFT the lowest one or two that stayed within 2.4 Å of it and left the other atoms on theirs. Any structure in which whole planes of the film had slid was set aside, even if lower, since these values are for the unfaulted film. The guest may be lower between the atoms, on top of the face, or where a neighbour has filled the site, none of which is sought here, and nor is any barrier.", "known_errors": ["Our check against measurements, mostly quoted ones, had only lone atoms in pure metals, with no halogen and only two on a lattice site. It added the interstitials' zero-point energies. For the deepest H's energy against the enthalpy of solution in the bulk, in 14 cases (H), rev-vdW-DF2 was off by a mean 0.11 eV (24% of their mean size), and by 21% in the changes between them, which met our mark. The first figure is 42% in RPBE, 52% in BEEF-vdW and 23% in r²SCAN+rVV10. For the face's state against the deepest, beside the enthalpy of segregation, in 15 cases (C, S, Si and H), rev-vdW-DF2 was off by a mean 0.29 eV (23% of their mean size), and by 56% in the changes between them, which missed our mark. The first figure is 25% in RPBE, 25% in BEEF-vdW and 30% in r²SCAN+rVV10. Those on a lattice site were off by 0.70 eV (50%) and 0.75 eV (79%), against measurements that we had marked beforehand as weak.", "In random samples, the differences between a case's states and tops moved by a mean 0.01 eV (1% of their mean size) and at most 0.10 eV, in 174 cases, with two more k-points each way in rev-vdW-DF2. Lone atoms' formation energies then moved by a mean 0.01 eV (1% of their mean size) and at most 0.14 eV, in 171 cases. The Bader charges' grid wasn't tested.", "Our DFT code, a second code with its own datasets, differed on the energies between states and tops by a mean 0.02 eV (1% of their mean size) and at most 0.14 eV, in 122 cases, and in r²SCAN+rVV10 by a mean 0.02 eV (1% of their mean size) and at most 0.15 eV, in 122 cases. It didn't repeat the formation energies.", "On lattice sites, a larger slab moved those differences in rev-vdW-DF2 by a mean 0.11 eV (13% of their mean size) and at most 0.53 eV, in 18 cases, and the formation energies by a mean 0.09 eV (5% of their mean size) and at most 0.59 eV, in 20 cases.", "Between the atoms, a larger slab moved those differences in rev-vdW-DF2 by a mean 0.08 eV (4% of their mean size) and at most 0.37 eV, in 9 cases, and the formation energies by a mean 0.05 eV (4% of their mean size) and at most 0.20 eV, in 9 cases.", "With three times the starts, on the same potential, 1 of 119 states and 1 of 15 tops were new or over 0.05 eV lower."], "sites": [{"site_under_the_outermost_atoms_Å": 0.0, "the_guest_lies": "beside or over the vacancy, rather than in it", "formation_energy_eV": {"rev-vdW-DF2": 5.24, "RPBE": 4.71, "BEEF-vdW": 5.04, "r²SCAN+rVV10": 5.62, "range": "0.91 eV, 18% of their mean size", "signs": "agree"}, "energy_over_that_at_4.3_Å_eV": {"rev-vdW-DF2": -6.05, "RPBE": -5.71, "BEEF-vdW": -5.83, "r²SCAN+rVV10": -6.27, "range": "0.56 eV, 9% of their mean size", "signs": "agree"}, "in_rev-vdW-DF2": {"move_off_the_site_Å": 1.48, "height_over_the_clean_face's_outermost_atoms_Å": 1.48, "nearest_neighbours_Å": {"Ti": [2.76, 2.76, 2.76, 2.76], "N": [3.36, 3.36, 3.36, 3.36]}, "bader_charge_e": -0.23, "largest_move_of_a_film_atom_Å": 0.14, "it_and_its_neighbours_Å": "Hf 0.00 0.00 1.48; Ti 2.24 0.00 -0.12; Ti 0.00 2.24 -0.12; Ti 0.00 -2.24 -0.12; Ti -2.24 0.00 -0.12; N 2.13 -2.13 -0.01; N -2.13 -2.13 -0.01; N 2.13 2.13 -0.01; N -2.13 2.13 -0.01"}}, {"site_under_the_outermost_atoms_Å": 2.1, "the_guest_lies": "beside or over the vacancy, rather than in it", "formation_energy_eV": {"rev-vdW-DF2": 11.72, "RPBE": 10.87, "BEEF-vdW": 11.31, "r²SCAN+rVV10": 12.26, "range": "1.39 eV, 12% of their mean size", "signs": "agree"}, "energy_over_that_at_4.3_Å_eV": {"signs": "agree"}, "in_rev-vdW-DF2": {"move_off_the_site_Å": 1.12, "height_over_the_clean_face's_outermost_atoms_Å": -2.71, "nearest_neighbours_Å": {"N": [2.08, 2.38, 2.38], "Ti": [2.22, 2.31, 2.61, 2.61, 2.9, 2.91, 3.01, 3.06]}, "bader_charge_e": 0.61, "largest_move_of_a_film_atom_Å": 1.07, "it_and_its_neighbours_Å": "Hf 0.00 0.00 -2.71; N -0.01 -1.17 -4.43; Ti 0.00 -1.71 -1.30; Ti -0.01 1.28 -4.63; N 1.95 -1.15 -1.98; N -1.96 -1.15 -1.99; Ti 2.28 1.01 -1.97; Ti -2.29 1.01 -1.98; Ti 2.15 -1.18 -4.26; Ti -2.16 -1.18 -4.26; Ti 0.00 0.89 0.16; Ti -0.01 2.99 -2.07"}}, {"site_under_the_outermost_atoms_Å": 4.3, "the_guest_lies": "beside or over the vacancy, rather than in it", "formation_energy_eV": {"rev-vdW-DF2": 11.29, "RPBE": 10.42, "BEEF-vdW": 10.87, "r²SCAN+rVV10": 11.89, "range": "1.47 eV, 13% of their mean size", "signs": "agree"}, "in_rev-vdW-DF2": {"move_off_the_site_Å": 1.23, "height_over_the_clean_face's_outermost_atoms_Å": -3.4, "nearest_neighbours_Å": {"N": [2.1, 2.42, 2.43], "Ti": [2.24, 2.29, 2.64, 2.64, 2.86, 2.86, 3.01, 3.13]}, "bader_charge_e": 0.6, "largest_move_of_a_film_atom_Å": 0.84, "it_and_its_neighbours_Å": "Hf 0.00 0.00 -3.40; N -1.20 0.00 -1.67; Ti -1.79 0.00 -4.75; Ti 1.20 0.00 -1.45; N -1.21 1.95 -4.19; N -1.21 -1.95 -4.19; Ti 0.94 2.30 -4.30; Ti 0.94 -2.30 -4.30; Ti -1.25 2.14 -1.98; Ti -1.25 -2.15 -1.98; Ti 2.92 0.00 -4.12; Ti 0.86 0.00 -6.41"}}], "doubts": ["Some of these results are doubtful; see the notes after them."], "notes_on_the_results": {"doubts": ["The state at 0.0 Å isn't the lowest that was found. A structure with the guest over 2.4 Å from the site lies 0.44 eV lower, in rev-vdW-DF2 on the structures' mesh, and such structures weren't sought for themselves.", "The state at 2.1 Å isn't the lowest that was found. A structure with one of the film's atoms moved by over 1.5 Å lies 6.87 eV lower, in rev-vdW-DF2 on the structures' mesh, and such structures weren't sought for themselves."]}, "run_times": ["rev-vdW-DF2 single points on a crystal at several volumes in VASP, 2 runs (2 atoms): 280 to 486 s each on 16 vCPUs (AMD EPYC, Intel Xeon).", "RPBE single points on a crystal at several volumes in VASP, 2 runs (2 atoms): 37 to 38 s each on 16 vCPUs (AMD EPYC).", "BEEF-vdW single points on a crystal at several volumes in VASP, 2 runs (2 atoms): 399 to 448 s each on 16 vCPUs (AMD EPYC).", "r²SCAN+rVV10 single points on a crystal at several volumes in VASP, 2 runs (2 atoms): 128 to 334 s each on 16 vCPUs (AMD EPYC, Intel Xeon).", "a search with the learned potential PET-MAD, 4 runs (96 atoms): 50 to 126 s each on 16 vCPUs (AMD EPYC, Intel Xeon).", "rev-vdW-DF2 relaxation of a slab in VASP, with the learned potential PET-MAD choosing the steps, 8 runs (96 atoms): 2,152 to 10,607 s each on 16 vCPUs (AMD EPYC, Intel Xeon).", "rev-vdW-DF2 single point on a slab in VASP, with Bader's charges by critic2, 5 runs (96 atoms): 1,274 to 1,764 s each on 16 vCPUs (AMD EPYC).", "RPBE, BEEF-vdW and r²SCAN+rVV10 single points on a slab in VASP, 4 runs (96 atoms): 3,608 to 6,830 s each on 16 vCPUs (AMD EPYC, Intel Xeon).", "rev-vdW-DF2 test for spin in VASP, 4 runs (96 atoms): 4,291 to 24,487 s each on 16 vCPUs (AMD EPYC, Intel Xeon).", "rev-vdW-DF2 relaxation of a molecule, and its single points in four functionals, in VASP, 2 runs (2 to 4 atoms): 132 to 197 s each on 16 vCPUs (AMD EPYC, Intel Xeon)."]}